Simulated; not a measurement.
{"formula": "C6H8Cu2I2N2", "space_group": "P-1", "property": "band gap under pressure", "method": {"name": "r²SCAN+rVV10, from cells of slightly less and more volume with the shape and atoms relaxed, at 0 K", "program": "dft", "known_error": "In our tests of r²SCAN on nine mostly stiff crystals without moments, the gap's dE/d ln V was on average 1.0 eV from the measured one and its dE/dP 7 meV per GPa, though a soft crystal's error per GPa can be many times that."}, "notes": ["Its molecules, chains or layers are only weakly bound to one another, so the modulus, and any slope per GPa, is rough.", "The slopes leave out spin–orbit coupling, which can change them.", "The remaining notes are on the crystal's structure and ground state.", "Another structure of this formula may hold other molecules, as an isomer does, and then isn't a form of the same compound.", "r²SCAN binds monovalent Cu in halides too weakly against divalent Cu and the metal, by 0.3 to 0.5 eV for each Cu atom in our tests against measurement. So it makes the real CuCl, CuBr and CuI unstable, and halides with less Cu too stable.", "r²SCAN+rVV10 puts Cu's and Ag's filled d levels too high, so such a compound's gap is typically 0.6 to 1.1 eV too narrow, and can close."], "caution": "Some of these results are doubtful; see the notes after them.", "values": {"gap_slope_with_pressure_meV_per_GPa": null, "gap_slope_with_log_volume_eV": null, "least_direct_gap_slope_with_log_volume_eV": null, "hydrostatic_bulk_modulus_GPa": 14.7}, "structure": {"cell": {"a": 7.36, "b": 7.482, "c": 9.715, "alpha": 97.41, "beta": 107.79, "gamma": 97.7}, "sites": [["N", "2i", 0.1279, 0.3323, 0.3112], ["N", "2i", 0.3568, 0.9414, 0.1733], ["H", "2i", 0.0553, 0.5346, 0.8306], ["H", "2i", 0.0353, 0.3073, 0.369], ["H", "2i", 0.0933, 0.9997, 0.7751], ["H", "2i", 0.1251, 0.386, 0.1066], ["H", "2i", 0.1976, 0.6806, 0.1199], ["H", "2i", 0.1962, 0.2224, 0.3107], ["H", "2i", 0.3387, 0.2541, 0.953], ["H", "2i", 0.5042, 0.2064, 0.2065], ["Cu", "2i", 0.3438, 0.5554, 0.435], ["Cu", "2i", 0.4917, 0.8998, 0.3788], ["C", "2i", 0.0195, 0.3491, 0.1615], ["C", "2i", 0.1256, 0.8169, 0.933], ["C", "2i", 0.1656, 0.9815, 0.8865], ["C", "2i", 0.2246, 0.8053, 0.0776], ["C", "2i", 0.302, 0.1245, 0.9857], ["C", "2i", 0.3951, 0.0992, 0.1269], ["I", "2i", 0.2008, 0.849, 0.4813], ["I", "2i", 0.3871, 0.4119, 0.686]], "relaxed_in": "r²SCAN+rVV10", "starting_structure": "a measured one from the Crystallography Open Database"}, "ground_state": {"method": "r²SCAN+rVV10", "program": "dft", "energy_above_hull_meV_per_atom": 194, "band_gap_eV": 1.82, "band_gap_with_spin_orbit_eV": 1.77, "magnetic_order": "none"}, "notes_on_the_results": {"notes": ["With 2% less and more volume (steps of 0.02 in ln V), and the shape and atoms relaxed, the pressure changes by +0.35 and −0.24 GPa, which is a bulk modulus of 14.7 GPa. Each 1% of volume changes a by 0.42%, b by 0.21% and c by 0.51%, and the angles too.", "The r²SCAN+rVV10 gap changes by −5 meV when squeezed and by −10 meV when stretched. Those make no single slope. The squeezed side alone gives a dE/d ln V of 0.23 eV and the stretched side −0.52, and neither counts as a result.", "The least direct gap changes by +5 meV when squeezed and by −26 meV when stretched. Those make no single slope. The squeezed side alone gives a dE/d ln V of −0.23 eV and the stretched side −1.30, and neither counts as a result.", "The remaining notes are on the crystal's structure and ground state.", "Its volume ends 7% smaller than in the measured structure from which it began. The calculation leaves out thermal and zero-point expansion.", "Another structure of this formula, a measured one (COD 7217320) in space group Pcca, lies 11 meV per atom below the crystal."]}, "run_times": {"this_property": ["r²SCAN+rVV10 relaxation in a fixed cell, 11 runs (40 atoms, 80 k-points): from 18 s (1 step) to 2.5 min (11 steps) on 16 vCPUs, summing to 14 min.", "r²SCAN+rVV10 single point with band energies, 3 runs (40 atoms, bands at 83 k-points): from 12 s (18 k-points) to 42 s (24 k-points) on 16 vCPUs, summing to 69 s.", "Together these used 4.0 vCPU-hours."]}}